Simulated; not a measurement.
{"material": "amorphous Y₀.₇Si₀.₃O₁.₆₅ on monolayer MoS₂", "family": "amorphous insulators on monolayer channels", "design": {"channel": "MoS2", "host": "Y", "guest": "Si", "share": 0.3, "nitrogen": 0}, "what": "band alignment of amorphous Y₀.₇Si₀.₃O₁.₆₅ and monolayer MoS₂, as the mean of 16 stacks", "method": "A stack is periodic, with one perfect trigonal prismatic sheet of 12 formula units between the two faces of a film of the insulator. The film was melted and quenched alone by the learned potential PET-MAD, with every mass set to 25 u, and four hydrogens on each face, which extra anions balance (two H₂O in an oxide). Restraints kept it within 21 Å, the anions apart, and each hydrogen on an anion near its face. That potential, with D3's dispersion, laid the sheet on the film and set the stack's height. Then r²SCAN+rVV10 relaxed its atoms for up to about eight steps at Γ, and r²SCAN at one other k-point lined up the sheet and the film's middle by the potentials at their atoms. The insulator's edges are medians over 6 cells of the glass alone, which PET-MAD quenched and r²SCAN relaxed. They are from PBE0 with 1/ε∞ of exact exchange, in one snapshot of PET-MAD's zero-point and 300 K vibrations. The sheet is cut from the 2H crystal, as r²SCAN+rVV10 relaxes that. Its edges are the free sheet's in HSE06, each moved as spin–orbit coupling moves r²SCAN's. The code is our DFT code, but for the crystal, the spin–orbit shifts and the glass's ε∞, which are VASP's. The optical permittivity is from r²SCAN in VASP.", "check_against_measurements": {"summary": "This method failed its check, against 20 barriers for holes by photoemission on MoS₂ and WS₂ of one or more layers. A change of insulator was 1.31 eV off (root mean square), where 0.5 was allowed and predicting no change gives 1.28. The values were 1.0 eV off, and the worst, one each of TiO₂ and ZnO, 2.5 eV. Three changes of channel on silica were 0.95 eV off, against 0.57. Six conduction edges by internal photoemission were from 0.4 eV too low to 1.4 eV too high. These figures are from before hydrogen was tethered to the anions in the melt. The channel's gap, which the barrier for electrons subtracts, is unchecked, as are the density, the permittivity and the bonds.", "properties": {}}, "caveats": ["The barriers rest on the dipoles of the film's faces, which the potential and the assumed amount of hydrogen set, and the standard errors leave that out. The potential feels no long-range field, and nothing keeps a film unpolarised. So a stack's barriers are for the film's middle, between faces whose own can differ by 2 eV. An insulator that is grown on a sheet may meet it quite differently, and its screening of the sheet's gap isn't included.", "A stack has a gap if r²SCAN gives it over 0.3 eV at its one k-point. The others are averaged in, and the mean is unsound if they are the majority.", "By our own rule, a cell is partly crystallised if its cations' strongest Bragg peak is over half a perfect crystal's. Glassy ones have 0.15 to 0.4 of it, and some lie between.", "The hybrid's gaps of these glasses can miss those of real films by about 2 eV either way. Silica's is 9.9 eV against a measured 8.9 (Afanas'ev and Stesmans, 2000).", "The quick quench leaves defects in some films, such as molecules of water, or silicon with under four anions."], "percent_of_stacks_with_a_gap": 100.0, "channel_gap_ev": 2.088, "values": {"electron_barrier_ev": 3.145, "hole_barrier_ev": 1.318, "insulator_gap_ev": 6.551, "density_g_cm3": 4.33, "optical_permittivity": 3.31}, "standard_errors_of_sampling": {"electron_barrier_ev": 0.092, "hole_barrier_ev": 0.108, "insulator_gap_ev": 0.078, "density_g_cm3": 0.012, "optical_permittivity": 0.015}, "standard_deviation_between_stacks_ev": 0.328, "with_the_glass_edges_from": {"r2scan": {"electron_barrier_ev": 2.493, "hole_barrier_ev": -0.037}, "hse06": {"electron_barrier_ev": 2.779, "hole_barrier_ev": 0.7}, "dielectric_dependent_pbe0_at_rest": {"electron_barrier_ev": 3.275, "hole_barrier_ev": 1.397}}, "partly_crystallised_but_counted_with_the_rest": {"stacks": "0 of 16", "cells_of_the_glass": "0 of 6"}, "estimate_for_four_sheets": {"how": "No such stack was calculated. Four free sheets' edges are placed by the potentials at their outermost sheet's atoms, in the monolayer's line-up. They are from a 6×6 k-mesh, which can widen the gap by about 0.1 eV.", "electron_barrier_ev": 3.153, "hole_barrier_ev": 1.858, "channel_gap_ev": 1.541}, "definitions": "The barrier for holes is the channel's valence edge less the insulator's, and that for electrons is the insulator's conduction edge less the channel's. By our own rule, the glass's valence edge passes over one filled level for every 20 anions, which in oxides usually puts it 0.2 to 0.7 eV under the highest, and with nitrogen can put it further. Its conduction edge passes over up to as many empty levels that are spread over fewer than ten atoms.", "run_times": ["r²SCAN and HSE06 on the channel in our DFT code, 2 runs (3 to 12 atoms): 8 to 30 s each on 16 vCPUs (AMD EPYC, Intel Xeon).", "melt, quench and vibrations of the glass with PET-MAD, 6 runs (106 atoms): 1,943 to 2,225 s each on 4 vCPUs (AMD EPYC).", "r²SCAN relaxation of the glass in our DFT code, 6 runs (106 atoms): 108 to 1,017 s each on 16 vCPUs (AMD EPYC, Intel Xeon).", "levels of the glass in our DFT code, once with HSE06 and twice with dielectric-dependent PBE0, 6 runs (106 atoms): 289 to 596 s each on 16 vCPUs (AMD EPYC, Intel Xeon).", "melt and quench of the film with PET-MAD, 16 runs (126 atoms): 1,366 to 2,150 s each on 4 vCPUs (AMD EPYC).", "relaxation of the sheet on the film with PET-MAD and D3, 16 runs (162 atoms): 492 to 650 s each on 4 vCPUs (AMD EPYC).", "r²SCAN+rVV10 relaxation of the stack in our DFT code, 16 runs (162 atoms): 65 to 199 s each on 16 vCPUs (AMD EPYC, Intel Xeon)."]}